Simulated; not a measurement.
{"formula": "ScHfInGa", "space_group": "P4mm", "property": "orbital make-up of the electronic states", "method": {"name": "r²SCAN, with Löwdin's projections of the states", "program": "our DFT code", "known_error": "In our tests on 61 crystals, our DFT code and VASP agreed within 0.05 eV on a centre and 1 point on a share nine times in ten, but another choice of orbitals often changes a share by 10 to 60% of itself, and typically moves a centre by 0.1 eV, or by 0.3 for an early metal's d and 0.7 for a metal's p."}, "notes": ["Our DFT code projects the states on free atoms' orbitals, made orthogonal by Löwdin's method, and our own script averages over energy, so counts and shares are approximate.", "A shell's centre is the mean energy of the middle 80% of its filled states, over all its element's atoms, and its marks are the means around their 10% and 90% points. Its count includes its share of the bonds, so a formally empty shell has one too.", "Energies are from the Fermi level, and states are counted down to −17 eV. A shell may have gaps between its marks, so its centre is a mean and needn't be a level. Weight in a distant band can pull a mark far out, and the centre too.", "Densities of states are of both spins, and are converged to about 5%, except beside narrow peaks and in dips. Those at the Fermi level are averaged over about 0.1 eV, so beside a steep edge they take in its tail.", "The rest of the states lies in shells that aren't named, such as most elements' outer s, or in no orbital, as between the atoms. Most metals' empty p shells aren't projected on, so their neighbours' counts and shares take in part of that weight.", "The d shell of Sc is wide enough to take in part of the neighbours' states, so its weight in the filled states and at the Fermi level can be too high.", "These states are calculated without spin–orbit coupling, which would split Hf 5d and In 5p.", "The remaining notes are on the crystal's structure and ground state.", "r²SCAN can give a metal moments that are too large, or that the real one lacks, and can choose the wrong order."], "caution": "The crystal's structure or ground state is in some doubt; see the notes after the results.", "values": {"filled_shells": {"Sc 3d": {"electrons_per_atom": 1.9, "centre_eV": -1.52, "lower_mark_eV": -4.9, "upper_mark_eV": -0.2}, "Hf 5d": {"electrons_per_atom": 3.1, "centre_eV": -1.97, "lower_mark_eV": -5.8, "upper_mark_eV": -0.3}, "In 5s": {"electrons_per_atom": 1.1, "centre_eV": -6.15, "lower_mark_eV": -8.6, "upper_mark_eV": -2.7}, "In 5p": {"electrons_per_atom": 2.3, "centre_eV": -2.93, "lower_mark_eV": -6.9, "upper_mark_eV": -0.8}, "Ga 4s": {"electrons_per_atom": 1.1, "centre_eV": -6.72, "lower_mark_eV": -8.9, "upper_mark_eV": -3.3}, "Ga 4p": {"electrons_per_atom": 2.3, "centre_eV": -2.8, "lower_mark_eV": -6.7, "upper_mark_eV": -0.9}}, "states_at_the_fermi_level_per_eV_per_atom": 0.68, "mean_states_per_eV_per_atom_in_ranges_from_the_fermi_level": {"−1.5 to 0 eV": 0.63, "−0.3 to 0 eV": 0.69, "0 to 0.3 eV": 0.59, "0 to 1.5 eV": 0.54}, "shares_at_the_fermi_level_percent": {"Sc 3d": 38, "Hf 5d": 38, "In 5p": 9, "Ga 4p": 8, "Ga 4s": 1, "In 5s": 1, "the rest": 5}, "states_at_the_fermi_level_per_eV_per_atom_of_its_element": {"Sc 3d": 1.03, "Hf 5d": 1.03, "In 5s": 0.026, "In 5p": 0.25, "Ga 4s": 0.033, "Ga 4p": 0.22}}, "structure": {"cell": {"a": 3.068, "c": 8.496}, "sites": [["Sc", "1a", 0, 0, 0], ["Hf", "1a", 0, 0, 0.4566], ["In", "1b", 0.5, 0.5, 0.7264], ["Ga", "1b", 0.5, 0.5, 0.229]], "relaxed_in": "r²SCAN", "starting_structure": "a calculated one from the Alexandria database"}, "ground_state": {"method": "r²SCAN", "program": "our DFT code", "energy_above_hull_meV_per_atom": 108, "magnetic_order": "ferromagnetic", "kind_of_order_is_decided_in_this_method": false}, "notes_on_the_results": {"notes": ["Within 1.5 eV of the Fermi level the density of states, per eV and atom and averaged over about 0.1 eV, is highest (0.74) at −1.45 eV. Within 1.5 eV of the Fermi level it is lowest (0.35) at +0.60 eV.", "The remaining notes are on the crystal's structure and ground state.", "The magnetic order is undecided, since the lowest states are too close to rank with confidence."]}, "run_times": {"this_property": ["Our DFT code, r²SCAN single point with density of states (4 atoms, 720 k-points, 3,528-point k-mesh for the density of states, spin-polarised): 73 s on 4 vCPUs (AMD EPYC).", "Our DFT code, r²SCAN single point with density of states (4 atoms, 2,023 k-points, 3,528-point k-mesh for the density of states, spin-polarised): 37 s on 16 vCPUs (AMD EPYC).", "Together these used 15 vCPU-minutes."]}}